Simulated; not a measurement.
{"formula": "KIrHCl6", "space_group": "P1", "property": "altermagnetism and spin splitting", "method": {"name": "r²SCAN+rVV10", "program": "dft", "known_error": "Its classing of a given order agreed with a second analysis for all 137 antiferromagnets in our tests, so it is as sure as the calculated order and structure."}, "notes": ["In the calculated order, spins are opposed in all of the Ir–Ir pairs at 6.07 Å and in none at 6.20 Å. The real crystal's pattern can be another.", "The values leave out spin–orbit coupling.", "The remaining notes are on the crystal's structure and ground state.", "Without a U, the gap in r²SCAN+rVV10 of a compound with moments on an open d shell can be several times too narrow.", "The magnetic orders were compared without spin–orbit coupling, which is strong on Ir, and can change which is lowest.", "r²SCAN+rVV10 can choose the wrong magnetic order, or give one to a crystal that really has none."], "values": {"is_altermagnet": false, "largest_spin_moment_within_a_sphere_μB": 0.47}, "structure": {"cell": {"a": 6.065, "b": 6.203, "c": 6.513, "alpha": 96.76, "beta": 98.42, "gamma": 113.69}, "sites": [["K", "1a", 0, 0, 0], ["Ir", "1a", 0.8447, 0.3482, 0.4774], ["H", "1a", 0.3787, 0.3823, 0.4889], ["Cl", "1a", 0.0281, 0.5283, 0.2168], ["Cl", "1a", 0.0902, 0.139, 0.4984], ["Cl", "1a", 0.1501, 0.6505, 0.7361], ["Cl", "1a", 0.5475, 0.0402, 0.2129], ["Cl", "1a", 0.5993, 0.5643, 0.4659], ["Cl", "1a", 0.6539, 0.1666, 0.731]], "relaxed_in": "r²SCAN+rVV10", "starting_structure": "a calculated one from the Alexandria database"}, "ground_state": {"method": "r²SCAN+rVV10", "program": "dft", "energy_above_hull_meV_per_atom": 44, "magnetic_order": "antiferromagnetic"}, "notes_on_the_results": {"notes": ["It isn't an altermagnet, since a translation takes one spin's atoms to the other's, which makes the two spins' bands the same at every k-point. None of the orders that were searched is one."]}}